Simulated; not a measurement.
{"defect": "a vacancy of O", "place": "1.4 Å into the amorphous SiO₂ from interface 1, Si(001) under SiO₂", "stack": "SiO₂ on Si(001) (model 2)", "series": ["the O vacancy in a stack of SiO₂ on Si(001) (model 2), by its depth at interface 1, Si(001) under SiO₂"], "model": "The clean cell has 257 atoms and is 12.2 × 12.2 Å in the plane. It repeats 18 Å of Si and 12 Å of amorphous SiO₂, with no vacuum. In the plane the Si has r²SCAN's lattice constant (a = 5.444 Å). The film is one small, fully bonded network of about 2.2 g/cm³, which stands in for the glass. The channel's atoms with one, two and three bonds to O number 5, 4 and 3 at interface 1, and 3, 4 and 5 at interface 2. The cell is one of 48 networks that were annealed by switching bonds under a model of springs, with six H atoms on chosen sorts of site. The learned potential PET-MAD relaxed the lowest, and r²SCAN chose among eight for a low energy, a clean gap, a small field in the channel and a usual density. The cell was aged until 47 anneals and pushes with PET-MAD proposed nothing that r²SCAN put 0.01 eV lower. r²SCAN then relaxed its atoms and its period. A real interface has many local structures, and this is only one.", "method": "Plane-wave PAW DFT in our DFT code, with waves that fade out about a cutoff of 510 eV and end at 561, the one k-point (¼, ¼, ¼) and 0.01 eV of Gaussian smearing. The meta-GGA r²SCAN and the screened hybrid HSE06 each relaxed all the atoms, at a fixed lattice. The learned potential PET-MAD, which knows no charge, relaxed 48 starts near this site and proposed 13 forms. Rough neutral single points, and then the relaxed states' orbitals, suggested which charges could be stable with the Fermi level between about -1.6 and 2.7 eV on HSE06's scale below. No charge past ±4 was tried, nor past ±2 in a cell that differs from the clean one only by an O atom or an added H. r²SCAN relaxed the likeliest forms, and some that were built by rule, with the charge +2, +1 or 0. In each charge that it held, it also relaxed any new form among the lowest two that another learned potential found from those forms and 32 or more distortions. That search had two rounds, whose starts and forms are counted together, repeats included. The second had more and other distortions, and handed up to twice as many forms to r²SCAN. HSE06 relaxed the lowest of them and further starts, with the charge 0. Each charge's lowest state was then solved again, in every functional, with a free spin and a search for lower electronic states. A charge counts only if it stays at the defect. Its periodic images are removed by this study's own solution of Komsa and Pasquarello's model, with a Gaussian charge and a fitted dipole between layers of calculated permittivity, lined up at the far atoms. As a check, HSE06 relaxed each state again in a cell of twice the area, without that search. A layer's band edges are calculated apart, in the same functional on a k-mesh, and lined up by the potential at its inner atoms. They are the bulk material's, and lack a thin layer's confinement, though a monolayer's are those of the lone sheet. A crystal's have r²SCAN's shift from spin–orbit coupling, which nothing else has, and a glass's lie in the tails of its bands. No energy has vibrations or temperature.", "known_errors": "Against 10 measured levels of dangling bonds at Si and SiC under SiO₂, HSE06 was 0.58 eV off on average (28% of the gap). That failed our check, as it did no better between like cases than predicting no change. On Si its +1/0 levels were on average 0.31 eV too low (28%), and its 0/−1 levels 0.13 eV too high (12%). On SiC those of a C adatom over a second-layer C, which may not be the measured centre, were 2.01 eV too high (62%). Against 46 measured levels of main-group defects in bulk crystals, placed in the middle of such stacks' channels, HSE06 gave a value for 43, and was 0.13 eV off on average (7% of the gap). That missed our marks, but beat predicting no change between like cases. Against 24 measured levels of transition metals placed likewise, HSE06 was 0.18 eV off on average (13% of the gap). That passed our check. Against 9 measured levels in insulators, which are less surely assigned, HSE06 gave a value for 7, and was 0.54 eV off on average (8% of the insulator's calculated gap), mostly too low. That missed our marks, but beat predicting no change between like cases. Against 36 measured valence offsets at insulators, HSE06 was 0.73 eV off on average (36% of their size), mostly too low. That missed our marks, but beat predicting no change between like cases. HSE06's isotropic hyperfine couplings were a median of 22% from 9 measured ones. That missed our marks, but beat predicting no change between like cases. This stack's HSE06 barrier for holes from Si into amorphous SiO₂, as a mean over its interfaces, is 0.73 eV (16%) under the median of 4 laboratories' measurements. This stack's HSE06 barrier for electrons from the valence edge of Si into amorphous SiO₂, as a mean over its interfaces, is 0.51 eV (12%) under the median of 2 laboratories' measurements. A 4×4 k-mesh moved r²SCAN's formation energies of seven defects by up to 0.03 eV (about 1%) in a stack on Si that is 12 Å wide, and a Si vacancy's by 0.18 eV (about 5%) in one of 11 Å. The search for forms had one round unless the method says two, and it can miss a lower one, above all in a glass. After one round, a harder search put some charge over 0.1 eV lower in r²SCAN in 18 of 70 random defects, by 0.55 eV on average (19% of those formation energies) and up to 1.3. After two, a third round did so in 8 of 50 others, by 0.47 eV on average (23% of those formation energies) and up to 1.0. A state with fewer than two unpaired electrons had our DFT code's light search for lower electronic states, and its standard one lowered none of 180 such states. In 139 defects, VASP's r²SCAN levels on the same structures differed by 0.02 eV on average (0.8% of the first layer's HSE06 gap).", "notes": ["Other charges were tried only in r²SCAN, which gave none that HSE06 took up. This cell can't show a shallow level.", "The defect may have further levels in its own layer's wider gap, since a charge whose orbital lies in the bands of Si can't be kept on it here."], "conventions": "Edges, levels and orbitals count from each functional's own valence edge of Si, where that layer comes nearest to the defect. A formation energy has the Fermi level there, and exchanges atoms with O₂ molecules. Atoms keep their numbers in the clean stack. The near atoms' places count from the defect's centre, with z across the layers. Each is at its periodic image nearest that, so a bond may cross the cell's edge. An IAO charge is an atom's charge in our DFT code's intrinsic atomic orbitals.", "the_site_in_the_clean_stack_in_HSE06": {"atoms": [{"atom": "O191", "bonds_angstrom": ["Si 1.605", "Si 1.619"], "bond_angles_degrees": [170.6], "iao_charge": -0.92}], "distances_between_its_neighbours_angstrom": [3.21]}, "band_edges_eV": {"HSE06": {"Si": {"valence": 0.0, "conduction": 1.13}, "amorphous SiO₂": {"valence": -3.77, "conduction": 3.71}}, "HISS": {"Si": {"valence": 0.0, "conduction": 1.41}, "amorphous SiO₂": {"valence": -4.25, "conduction": 4.29}}, "TASK": {"Si": {"valence": 0.0, "conduction": 1.0}, "amorphous SiO₂": {"valence": -3.49, "conduction": 5.0}}, "r²SCAN": {"Si": {"valence": 0.0, "conduction": 0.76}, "amorphous SiO₂": {"valence": -3.17, "conduction": 3.2}}, "G₀W₀ from HSE06, in the bulk crystal, on HSE06's scale, with no like correction to the defect's levels": {"known_error": "G₀W₀'s edges aren't shown to be better than the hybrids'. It has no vertex terms or vibrations, its gap of Si is 1.41 eV, or 26% over the 1.12 measured at room temperature, and a start from r²SCAN made seven crystals' gaps 6 to 15% narrower.", "Si": {"valence": -0.55, "conduction": 0.86}}}, "lowest held charges as the Fermi level rises through the gap of Si": {"HSE06": ["0"], "HISS": ["0"], "TASK": ["0"], "r²SCAN": ["0"]}, "charge_states": [{"charge": "0", "formation_energy_eV": {"HSE06": 4.87, "HISS": 5.25, "r²SCAN": 5.01}, "in_HSE06": {"net_spin_moment_mu_B": 0, "atoms": [{"atom": "Si154", "bonds_angstrom": {"O235": 1.618, "O189": 1.621, "O201": 1.621, "Si131": 2.437}, "bond_angles_degrees": [105.1, 105.4, 105.7, 110.4, 111.3, 118.7], "iao_charge": 1.48, "iao_charge_in_the_clean_stack": 1.85}, {"atom": "Si131", "bonds_angstrom": {"O221": 1.657, "Si128": 2.328, "Si154": 2.437, "Si123": 2.472}, "bond_angles_degrees": [98.9, 105.0, 106.8, 109.1, 117.3, 118.9], "iao_charge": 0.44, "iao_charge_in_the_clean_stack": 1.05}], "distances_across_the_defect_angstrom": {"Si154–Si131": 2.44}, "new_bonds_angstrom": {"Si131–Si154": 2.44}, "largest_move_of_a_host_atom_angstrom": {"within 5 Å": 0.58, "beyond": 0.22}, "included_correction_for_periodic_images_eV": 0.0, "near_atoms_angstrom": {"Si154": [-0.47, 0.02, 0.95], "Si131": [0.87, 0.16, -1.08], "O189": [-2.05, 0.06, 0.62], "O201": [-0.06, -1.39, 1.64], "O235": [-0.24, 1.14, 2.11], "O221": [2.33, 0.8, -0.65], "Si128": [0.08, 1.53, -2.78], "Si7": [0.38, -2.89, 1.29], "Si123": [1.25, -1.9, -2.39], "O190": [-0.51, -3.4, 0.02], "Si161": [-3.61, 0.35, 0.31], "O219": [1.95, -2.94, 0.94], "O238": [-0.58, 2.93, -2.22], "H132": [1.64, -3.05, -1.54], "Si163": [-0.6, 2.4, 3.04], "O183": [-3.7, 0.56, -1.29], "Si157": [-2.09, -3.41, -0.41]}}, "change of HSE06's formation energy in a cell of twice the area, eV": 0.01, "higher_forms_without_the_electronic_search": {"r²SCAN": [{"eV_higher": 1.0, "net_spin_moment_mu_B": 0, "new_bonds_angstrom": {"Si114–Si131": 2.39, "Si128–Si154": 2.47}, "broken_bonds_angstrom": {"Si114–Si128": 3.84}}]}}], "to_add_to_HSE06's_formation_energies_eV": {"with O from amorphous SiO₂ that is in equilibrium with the element Si": -4.29}, "charges_tried_and_not_held": {"r²SCAN": {"+2": "a hole lay in the stack's own filled states, wholly or in part", "+1": "a hole lay in the stack's own filled states, wholly or in part"}}, "agreement_of_the_functionals": {"formation_energies_of_one_sign": "1 of 1"}, "run_times": ["r²SCAN relaxation in our DFT code, 11 runs (256 to 257 atoms): 65 to 617 s each on 16 vCPUs (AMD EPYC, Intel Xeon).", "search of the defect's forms with the learned potential PET-MAD, 2 runs (256 atoms): 255 to 309 s each on 16 vCPUs (AMD EPYC, Intel Xeon).", "r²SCAN single point with a search for lower states in our DFT code, 2 runs (256 to 257 atoms): 112 to 113 s each on 16 vCPUs (AMD EPYC).", "r²SCAN rough single points on the proposed forms in our DFT code, 4 runs (256 atoms): 55 to 194 s each on 16 vCPUs (Intel Xeon).", "relaxations with a learned potential, and not DFT, 2 runs (256 atoms): 6 to 10 s each on one shared H100.", "HSE06 relaxation in our DFT code, 2 runs (257 to 513 atoms): 22 to 33 s each on one H200.", "HSE06 single point with a search for lower states in our DFT code, 2 runs (256 to 257 atoms): 31 to 37 s each on one H200.", "HSE06 relaxation in our DFT code (256 atoms): 543 s on 16 vCPUs (Intel Xeon).", "HISS single point with a search for lower states in our DFT code, 2 runs (256 to 257 atoms): 45 to 46 s each on one H200.", "TASK single point with a search for lower states in our DFT code, 2 runs (256 to 257 atoms): 122 to 128 s each on 16 vCPUs (AMD EPYC).", "HSE06 relaxation in our DFT code (514 atoms): 777 s on 60 vCPUs (Intel Xeon)."]}